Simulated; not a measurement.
{"formula": "Mn3Ti(PO4)4", "space_group": "Pm", "property": "relaxed structure and formation energy", "method": {"name": "r²SCAN+U (U = 1.7 eV on Mn and 1.4 eV on Ti)", "program": "dft", "known_error": "On oxides and halides with a U in our tests, it missed measured formation enthalpies by 0.03 eV per atom and volumes by 1% on average. Its competing phases and elements may have used any of our builds. Put on one zero, their energies agreed within 0.13 meV per atom in nine of ten, but about one magnetic run in fifty ended in another state."}, "notes": ["A learned potential took the relaxation's first steps, and DFT finished it. No distortion of lower symmetry was looked for, except any that an order of spins or orbitals brings, so the crystal may be unstable against one.", "The hull is built from a list of measured and predicted phases of these elements, in the same method. Most of those were relaxed by a learned potential and then loosely by DFT, which in a few left the potential's cell as it was.", "The energies of the metals with a U, and of O₂, F₂ and Cl₂, each have a shift that is fitted to measured formation enthalpies.", "A label such as Mn1 counts that element's sites, in the structure's order.", "The formation energy is relative to Mn's fitted energy, Ti's fitted energy, black P (measured enthalpies usually start from red P or else from white P, which lies higher) and O₂'s fitted energy.", "Our list of phases has no other structure of this formula, so none was compared.", "In our tests on oxides, the gap in r²SCAN with a U missed measured ones by 0.5 eV on average, and was about as often too wide as too narrow.", "r²SCAN+U can choose the wrong magnetic order, or give one to a crystal that really has none."], "caution": "Some of these results are doubtful; see the notes after them.", "structure": {"cell": {"a": 4.877, "b": 5.937, "c": 9.817, "beta": 89.94}, "sites": [["Mn", "1a", 0, 0, 0], ["Mn", "1a", 0.3727, 0, 0.5118], ["Mn", "1b", 0.5087, 0.5, 0.0714], ["Ti", "1b", 0.875, 0.5, 0.565], ["P", "1a", 0.5206, 0, 0.1847], ["P", "1a", 0.8479, 0, 0.6982], ["P", "1b", 0.0214, 0.5, 0.8873], ["P", "1b", 0.2995, 0.5, 0.3837], ["O", "1a", 0.1538, 0, 0.6847], ["O", "1a", 0.2099, 0, 0.1586], ["O", "1a", 0.5735, 0, 0.3352], ["O", "1a", 0.7623, 0, 0.8482], ["O", "1b", 0.069, 0.5, 0.7315], ["O", "1b", 0.2771, 0.5, 0.2304], ["O", "1b", 0.5995, 0.5, 0.4277], ["O", "1b", 0.7107, 0.5, 0.9086], ["O", "2c", 0.1647, 0.2971, 0.9537], ["O", "2c", 0.1405, 0.304, 0.4541], ["O", "2c", 0.6639, 0.2028, 0.1132], ["O", "2c", 0.7126, 0.2067, 0.6232]], "relaxed_in": "r²SCAN+U (U = 1.7 eV on Mn and 1.4 eV on Ti)", "before_relaxation": {"source": "a calculated one from the Materials Project", "space_group": "Pm", "cell": {"a": 4.96, "b": 6.043, "c": 9.96, "beta": 90.25}, "sites": [["Mn", "1a", 0, 0, 0], ["Mn", "1a", 0.3916, 0, 0.5127], ["Mn", "1b", 0.5077, 0.5, 0.0735], ["Ti", "1b", 0.8968, 0.5, 0.5655], ["P", "1a", 0.5187, 0, 0.1844], ["P", "1a", 0.8677, 0, 0.6943], ["P", "1b", 0.0172, 0.5, 0.8904], ["P", "1b", 0.3227, 0.5, 0.3878], ["O", "1a", 0.171, 0, 0.6836], ["O", "1a", 0.2099, 0, 0.1616], ["O", "1a", 0.5766, 0, 0.3338], ["O", "1a", 0.7758, 0, 0.8416], ["O", "1b", 0.0692, 0.5, 0.7353], ["O", "1b", 0.2873, 0.5, 0.2363], ["O", "1b", 0.6236, 0.5, 0.4275], ["O", "1b", 0.7093, 0.5, 0.9083], ["O", "2c", 0.1603, 0.2999, 0.9572], ["O", "2c", 0.1671, 0.3064, 0.4592], ["O", "2c", 0.6603, 0.2003, 0.1131], ["O", "2c", 0.7347, 0.2048, 0.6185]]}}, "values": {"formation_energy_eV_per_atom": -2.492, "energy_above_hull_meV_per_atom": 28, "band_gap_eV": 0.11, "gap_is_direct": false, "least_direct_gap_eV": 0.6, "density_g_per_cm3": 3.46, "volume_Å3_per_atom": 11.84, "magnetic_order": "ferrimagnetic", "kind_of_order_is_decided_in_this_method": false, "net_moment_μB_per_formula_unit": 5.0, "dimensions_of_bonding": 3, "is_polar": true, "nearest_neighbours_Å": {"P–O": 1.5, "Mn–O": 1.86, "Ti–O": 1.89}, "neighbours": {"Mn1 and Mn3": "6 O (4 at 1.86 to 1.99 and 2 at 2.32 to 2.37 Å)", "Mn2": "6 O at 1.99 to 2.34 Å [MnO₆ octahedron, uneven bonds, angles 63 to 110°]", "Ti": "6 O at 1.89 to 2.05 Å", "P1, P2, P3 and P4": "4 O at 1.50 to 1.58 Å", "O1, O2, O3, O4, O6 and O8": "1 P at 1.50 to 1.54 Å and 1 Mn at 1.86 to 2.00 Å (P–O–Mn 126 to 141°)", "O5 and O7": "1 P at 1.53 to 1.55 Å and 1 Ti at 1.89 to 1.90 Å (P–O–Ti 141 to 151°)", "O9 and O11": "1 P at 1.54 to 1.56 Å and 2 Mn (1 at 1.96 to 1.99 and 1 at 2.32 to 2.37 Å)", "O10 and O12": "1 P at 1.56 to 1.58 Å, 1 Ti at 2.00 to 2.05 Å and 1 Mn at 2.21 to 2.34 Å"}, "shortest_distances_of_other_pairs_Å": {"Mn–Ti": 3.87, "Mn–Mn": 3.88}, "lowest_mixture_of_other_formulas": [{"formula": "MnPO4", "space_group": "P2_1/c", "share_of_atoms": 0.448, "formation_energy_eV_per_atom": -2.34, "structure_is_by_analogy": true}, {"formula": "MnTi4(PO4)6", "space_group": "R-3", "share_of_atoms": 0.365, "formation_energy_eV_per_atom": -2.8, "structure_is_from": "the Materials Project"}, {"formula": "Mn2P2O7", "space_group": "C2/m", "share_of_atoms": 0.153, "formation_energy_eV_per_atom": -2.459}, {"formula": "Mn7O8(PO4)", "space_group": "I4_1/acd", "share_of_atoms": 0.035, "formation_energy_eV_per_atom": -2.173, "structure_is_by_analogy": true}], "energy_above_that_mixture_meV_per_atom": 28}, "notes_on_the_results": {"notes": ["Through their 6 O, Mn1 and Mn3 each share an edge with 1 P, and corners with 4 Mn (Mn–O–Mn 129 to 130°) and 4 P. Through its 6 O, Mn2 shares an edge with 1 P, and corners with 4 Ti and 4 P. Through its 6 O, Ti shares an edge with 1 P, and corners with 4 Mn and 4 P. Through its 4 O, each P shares edges with 0 to 1 Mn and 0 to 1 Ti, and corners with 2 to 4 Mn and 0 to 2 Ti.", "The magnetic order is undecided, since the lowest states are too close to rank with confidence.", "The gap depends on the order: in r²SCAN+U and on the same k-points, another state, with opposed spins and no net moment, has a gap that is 0.15 eV wider.", "Occupations of the d shells' natural orbitals, out of 1 for each spin, with U = 1.7 eV on Mn and 1.4 eV on Ti: Mn1, majority 0.99 × 4, 0.43 and minority 0.23, 0.11, 0.09, 0.07, 0.06; Mn2, majority 1.00 × 3, 0.99, 0.94 and minority 0.11, 0.06, 0.04, 0.03, 0.02; Mn3, majority 1.00, 0.99 × 3, 0.45 and minority 0.22, 0.11, 0.08, 0.07, 0.05; Ti, majority 0.27, 0.26, 0.18 × 2, 0.17 and minority 0.27, 0.25, 0.17, 0.16 × 2.", "The electrons with a U may settle in several states, and this is the lowest that a search found in this cell.", "The band gap is indirect, from the zone-boundary point k = (0, 0.5, 0.5) to the zone-boundary point k = (0.5, 0, 0.5). Both edges of the gap belong to the majority spin. The least direct gap within one spin lies at a point near k = (0.49, 0.1, 0.47). Here k is in the reciprocal axes of the conventional cell."]}, "run_times": {"relaxation_and_ground_state": ["The learned potential PET-OMat, first guess at the structure, which DFT may not use (24 atoms): 17 s on 4 vCPUs (AMD EPYC).", "r²SCAN+U single point, 27 runs (spin-polarised): from 23 s (24 atoms, 16 k-points, light settings) to 4.8 min (48 atoms, 24 k-points, light settings) on 4 vCPUs, summing to 41 min.", "r²SCAN+U single point (48 atoms, 24 k-points, spin-polarised, light settings): 5 s on one H100 GPU.", "r²SCAN+U single point, 5 runs (48 atoms, spin-polarised): from 16 s (24 k-points, light settings) to 32 s (64 k-points) on 16 vCPUs, summing to 2.0 min.", "r²SCAN+U search for the lowest filling of the orbitals, 2 runs (24 atoms, 12 k-points, spin-polarised, light settings): 35 s to 1.9 min each on 4 vCPUs (Intel Xeon 6975P-C).", "r²SCAN+U relaxation, 2 runs (24 atoms, 72 k-points, spin-polarised): 85 s (7 steps) and 1.9 min (8 steps) on 4 vCPUs.", "r²SCAN+U relaxation (48 atoms, 36 k-points, spin-polarised, 7 steps): 7 s on one H100 GPU.", "r²SCAN+U relaxation (48 atoms, 72 k-points, spin-polarised, 7 steps): 72 s on 16 vCPUs (AMD EPYC 9R45).", "r²SCAN+U single point with band energies (24 atoms, 128 k-points, bands at 150 k-points, spin-polarised): 84 s on 16 vCPUs (Intel Xeon 6975P-C).", "r²SCAN+U single point with band energies, 2 runs (24 atoms, 128 k-points, spin-polarised): 1.8 min (bands at 35 k-points) and 4.0 min (bands at 45 k-points) on 4 vCPUs (Intel Xeon).", "Together these used 4.8 vCPU-hours and 12 s of an H100."]}}